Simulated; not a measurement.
{"formula": "Ba4PtGa3", "space_group": "Pmm2", "property": "electric field gradients and quadrupole couplings", "method": {"name": "r²SCAN", "program": "dft", "known_error": "These runs use's own PAW data, which differ from the ground state's."}, "notes": ["The gradients are for atoms at rest. Vzz is the tensor's principal value of largest size. A coupling is the size of eQVzz/h, for the isotope's tabulated quadrupole moment Q (Stone, IAEA, INDC(NDS)-0833, 2021). A site's number counts its element's sites in the structure's order.", "Spin–orbit coupling is left out, which can move the gradients at and beside Pt. In our tests it moved some heavy elements' by next to nothing, and Bi's in Bi₂Se₃ by over half.", "We haven't compared a gradient at Pt with measurement, so the known error doesn't cover it."], "caution": "Some of these results are doubtful; see the notes after them.", "structure": {"cell": {"a": 4.499, "b": 5.187, "c": 11.531}, "sites": [["Ba", "1a", 0, 0, 0], ["Ba", "1b", 0, 0.5, 0.4815], ["Ba", "1c", 0.5, 0, 0.7017], ["Ba", "1d", 0.5, 0.5, 0.1966], ["Pt", "1a", 0, 0, 0.2908], ["Ga", "1b", 0, 0.5, 0.7937], ["Ga", "1c", 0.5, 0, 0.3865], ["Ga", "1d", 0.5, 0.5, 0.8993]], "relaxed_in": "r²SCAN", "starting_structure": "a calculated one from the Alexandria database"}, "values": {"sites": {"Ba1": {"Vzz_1e21_V_per_m2": 2.75, "asymmetry": 0.79, "isotope": "137Ba", "quadrupole_coupling_size_MHz": 15.7, "highest_NQR_line_MHz": 8.63}, "Ba2": {"Vzz_1e21_V_per_m2": -9.31, "asymmetry": 0.56, "isotope": "137Ba", "quadrupole_coupling_size_MHz": 53.1, "highest_NQR_line_MHz": 27.9}, "Ba3": {"Vzz_1e21_V_per_m2": -4.17, "asymmetry": 0.31, "isotope": "137Ba", "quadrupole_coupling_size_MHz": 23.8, "highest_NQR_line_MHz": 12.1}, "Ba4": {"Vzz_1e21_V_per_m2": -11.0, "asymmetry": 0.42, "isotope": "137Ba", "quadrupole_coupling_size_MHz": 63.0, "highest_NQR_line_MHz": 32.4}, "Pt": {"Vzz_1e21_V_per_m2": -16.1, "asymmetry": 0.12, "Vzz_axis": "along a"}, "Ga1": {"Vzz_1e21_V_per_m2": 4.9, "asymmetry": 0.59, "isotope": "69Ga", "quadrupole_coupling_size_MHz": 20.2, "highest_NQR_line_MHz": 10.7}, "Ga2": {"Vzz_1e21_V_per_m2": 4.48, "asymmetry": 0.88, "isotope": "69Ga", "quadrupole_coupling_size_MHz": 18.5, "highest_NQR_line_MHz": 10.4}, "Ga3": {"Vzz_1e21_V_per_m2": 4.39, "asymmetry": 0.69, "isotope": "69Ga", "quadrupole_coupling_size_MHz": 18.2, "highest_NQR_line_MHz": 9.77}}}, "ground_state": {"method": "r²SCAN", "program": "dft", "energy_above_hull_meV_per_atom": 44, "magnetic_order": "none"}, "notes_on_the_results": {"notes": ["By Löwdin's projections in the DFT code, Pt's d orbitals hold 9.11 electrons, and dxy + dx²−y² − (dxz + dyz)/2 − dz² is +0.13, with z along the axis of Vzz. These counts move charge from anions to cations, so they compare only between sites with like neighbours, and to about 0.03 electron. A positive imbalance makes Vzz more positive, but uneven p orbitals, which aren't counted, often outweigh it.", "The gradient at Pt is what is left of large parts that cancel.", "At Ba1, Ba2, Ba3, Ba4, Ga1, Ga2 and Ga3, a coarser mesh of k-points may change the gradient by up to a quarter, or by 0.04 × 10²¹ V/m² where it is small.", "Where the asymmetry is near 1, Vzz's sign and axis say little."]}, "run_times": {"this_property": ["r²SCAN single point with electric field gradients (8 atoms, 1,430 k-points): 3.5 min on 4 vCPUs (Intel Xeon).", "r²SCAN single point with electric field gradients on a coarser k-mesh as a check (8 atoms, 704 k-points): 97 s on 4 vCPUs (Intel Xeon).", "r²SCAN single point (8 atoms, 336 k-points): 57 s on 4 vCPUs (AMD EPYC).", "Together these used 24 vCPU-minutes."]}}